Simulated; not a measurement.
{"formula": "SrO", "space_group": "Fm-3m", "property": "the optical frequencies, with the atoms that move in each", "method": {"name": "lattice dynamics at Γ, starting from the crystal as relaxed in rev-vdW-DF2", "program": "VASP 6.6.1", "run_in": "rev-vdW-DF2", "as_run": ["VASP calculated the vibrations at Γ from displacements in rev-vdW-DF2, for the relaxed crystal."], "in_general": "The harmonic frequencies at the zone centre of the primitive cell are calculated in the ground state's own method and magnetic order, for a metal or an insulator. They leave out the longitudinal shift, anharmonicity and the rest of the zone, so they can't show that a crystal is stable. Against 15 or more crystals' measurements, r²SCAN's and HSE06's highest frequency was typically 2 or 3% off, more if soft. Our DFT code gives the force constants, or VASP the forces on displaced atoms, from which our own scripts take them. The scripts impose the crystal's symmetry and the acoustic sum rule, and find the modes."}, "notes": ["VASP calculated the vibrations at Γ from displacements in rev-vdW-DF2, for the relaxed crystal."], "structure": {"cell": {"a": 5.154}, "sites": [["Sr", "4a", 0, 0, 0], ["O", "4b", 0.5, 0.5, 0.5]], "relaxed_in": "rev-vdW-DF2", "starting_structure": "a measured one from the Crystallography Open Database"}, "values": {"lowest_optical_vibration_at_Γ_in_cm⁻¹": 211, "highest_vibration_at_Γ_without_the_longitudinal_shift_in_cm⁻¹": 211}, "notes_on_the_results": {"notes": ["Optical vibrations at Γ in cm⁻¹: 211 (×3). Its kinetic energy is 85% O and 15% Sr. In a polar crystal these are the transverse frequencies.", "Each element's frequency in cm⁻¹, if one of its atoms moved in every primitive cell, all in step, with the other atoms held, as a root mean square over sites and directions: Sr 83 and O 194. That leaves out the forces between an atom and its own copies, the nearest 3.6 Å away, so an atom that moved alone could be far faster. The root mean square of all the frequencies at Γ, with the three acoustic ones as zero, is 150 cm⁻¹."]}, "run_times": {"this_calculation": ["VASP, rev-vdW-DF2 forces in one displaced cell for Γ phonons, 2 runs (2 atoms, 7×7×7 k-mesh): 19 to 21 s each on 16 vCPUs."]}}